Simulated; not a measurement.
{"formula": "Zr2W4Al3C3", "space_group": "C2/c", "property": "electric field gradients and quadrupole couplings", "method": {"name": "r²SCAN", "program": "dft", "known_error": "In our tests on 74 crystals, 83 quadrupole couplings of various elements lay typically 10% from the measured ones, and within 25% four times in five, though small ones can be far off."}, "notes": ["The gradients are for atoms at rest. Vzz is the tensor's principal value of largest size. A coupling is the size of eQVzz/h, for the isotope's tabulated quadrupole moment Q (Stone, IAEA, INDC(NDS)-0833, 2021). A site's number counts its element's sites in the structure's order.", "Spin–orbit coupling is left out, which can move the gradients at and beside W. In our tests it moved some heavy elements' by next to nothing, and Bi's in Bi₂Se₃ by over half.", "We haven't compared a gradient at W1 and W2 with measurement, so the known error doesn't cover it."], "caution": "Some of these results are doubtful; see the notes after them.", "structure": {"cell": {"a": 9.299, "b": 5.383, "c": 13.926, "beta": 103.4}, "sites": [["Zr", "8f", 0.0426, 0.0824, 0.8848], ["W", "8f", 0.1091, 0.409, 0.0794], ["W", "8f", 0.2272, 0.4191, 0.4206], ["Al", "4e", 0, 0.4268, 0.25], ["Al", "8f", 0.2437, 0.1578, 0.2502], ["C", "4c", 0.25, 0.25, 0], ["C", "8f", 0.0823, 0.2464, 0.5]], "relaxed_in": "r²SCAN", "starting_structure": "a calculated one from the Open Quantum Materials Database"}, "values": {"sites": {"Zr": {"Vzz_1e21_V_per_m2": 2.43, "asymmetry": 0.89, "isotope": "91Zr", "quadrupole_coupling_size_MHz": 10.3, "highest_NQR_line_MHz": 2.78}, "W1": {"Vzz_1e21_V_per_m2": -6.24, "asymmetry": 0.66}, "W2": {"Vzz_1e21_V_per_m2": -6.41, "asymmetry": 0.83}, "Al1": {"Vzz_1e21_V_per_m2": -3.01, "asymmetry": 0.62, "Vzz_axis": "at 89° to its shortest bond (to Al)", "isotope": "27Al", "quadrupole_coupling_size_MHz": 10.7, "highest_NQR_line_MHz": 3.01}, "Al2": {"Vzz_1e21_V_per_m2": -3.07, "asymmetry": 0.61, "Vzz_axis": "at 89° to its shortest bond (to Al)", "isotope": "27Al", "quadrupole_coupling_size_MHz": 10.9, "highest_NQR_line_MHz": 3.07}, "C1": {"Vzz_1e21_V_per_m2": 0.97, "asymmetry": 0.38}, "C2": {"Vzz_1e21_V_per_m2": -1.09, "asymmetry": 0.46}}}, "ground_state": {"method": "r²SCAN", "program": "dft", "energy_above_hull_meV_per_atom": 29, "magnetic_order": "none"}, "notes_on_the_results": {"notes": ["By Löwdin's projections, Al1's p orbital along the axis of Vzz holds 0.99 electrons, and the two across it 0.74 each on average; Al2's p orbital along the axis of Vzz holds 0.99 electrons, and the two across it 0.74 each on average. These counts move charge from anions to cations, so they compare only between sites with like neighbours, and to about 0.03 electron. In our tests such counts followed large changes of a gradient, but not always those of about 10%.", "At Zr, W1, W2, C1 and C2, a coarser mesh of k-points may change the gradient by up to a quarter, or by 0.04 × 10²¹ V/m² where it is small.", "Where the asymmetry is near 1, Vzz's sign and axis say little."]}, "run_times": {"this_property": ["r²SCAN single point with electric field gradients, 2 runs (24 atoms): 20 s (300 k-points) and 33 s (576 k-points) on 16 vCPUs (AMD EPYC).", "r²SCAN single point (24 atoms, 300 k-points): 30 s on 16 vCPUs (AMD EPYC).", "Together these used 22 vCPU-minutes."]}}